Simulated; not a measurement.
{"formula": "FeZrBr6", "space_group": "C2/c", "property": "magnetic ordering temperature, exchange couplings and magnons", "method": {"name": "r²SCAN+U+rVV10 (U = 2.5 eV on Fe) fit to collinear orders' energies, with a classical Monte Carlo", "program": "The DFT code and UppASD 6.0.2", "known_error": "On oxides and fluorides with a U it was mostly too low, and came within a quarter of the measured ordering temperature for 7 of 9 in our first test but only 1 of 11 in a second, where it gave 0.1 to 2 times the measured one, and it was far too high for a ferromagnetic iodide."}, "notes": ["These values belong to the calculated collinear order, which may well not be the real one, and another order would have others.", "The couplings are from the energies of collinear orders, with the relaxed crystal held. 15 runs were made, in cells of up to 32 atoms. The k-meshes have 12 to 24 points.", "The model leaves out anisotropy, which can hold a collinear order against a small gain.", "The Curie–Weiss temperature is much rougher than an ordering temperature, and can have the wrong sign where couplings compete.", "A coupling's neighbours are the number of such pairs that an atom of its first site has, on average.", "With the same couplings, quantum spins S would have mean-field and Curie–Weiss temperatures (S + 1)/S times as large as these classical ones.", "With a U the couplings and magnons may still be too strong. Classical spins order too low, which can hide that in the temperature.", "The remaining notes are on the crystal's structure and ground state.", "The crystal's structure is within 0.1 Å of space group P-31c.", "In our tests on five chlorides and bromides, the gap in r²SCAN with a U was up to 1.5 eV too narrow.", "r²SCAN+U+rVV10 can choose the wrong magnetic order, or give one to a crystal that really has none.", "With a U, an order of the d orbitals can distort a crystal far more than it really does."], "caution": "Some of these results are doubtful; see the notes after them.", "structure": {"cell": {"a": 6.607, "b": 11.415, "c": 12.457, "beta": 90.21}, "sites": [["Fe", "4e", 0, 0.0002, 0.25], ["Zr", "4e", 0, 0.3365, 0.25], ["Br", "8f", 0.1508, 0.1673, 0.3712], ["Br", "8f", 0.1722, 0.4926, 0.3738], ["Br", "8f", 0.1728, 0.1597, 0.8711]], "relaxed_in": "r²SCAN+U+rVV10 (U = 2.5 eV on Fe)", "starting_structure": "a calculated one, made by putting other elements into a structure from the Materials Project or the Crystallography Open Database and relaxing it with the learned potential PET-OMat"}, "values": {"neel_temperature_K": null, "mean_field_temperature_K": null, "curie_weiss_temperature_K": -4.6, "model_keeps_the_order": false, "magnon_bandwidth_meV": null, "mean_spins_with_what_they_induce_μB": {"Fe": 4.0}, "chief_couplings": [{"pair": "Fe–Fe", "distance_Å": 6.23, "neighbours": 2, "spins": "opposed", "J_meV": -0.02}, {"pair": "Fe–Fe", "distance_Å": 6.6, "neighbours": 2, "spins": "parallel", "J_meV": -0.14}, {"pair": "Fe–Fe", "distance_Å": 6.6, "neighbours": 4, "spins": "parallel", "J_meV": -0.04}, {"pair": "Fe–Fe", "distance_Å": 9.06, "neighbours": 2, "spins": "opposed", "J_meV": -0.15}, {"pair": "Fe–Fe", "distance_Å": 9.06, "neighbours": 2, "spins": "opposed", "J_meV": -0.11}, {"pair": "Fe–Fe", "distance_Å": 9.06, "neighbours": 2, "spins": "opposed", "J_meV": -0.09}]}, "ground_state": {"method": "r²SCAN+U+rVV10", "program": "dft", "energy_above_hull_meV_per_atom": 0, "magnetic_order": "antiferromagnetic"}, "notes_on_the_results": {"notes": ["They are fitted to E = −Σ J e·e over pairs of unit vectors, so a positive J favours parallel spins. There are 6 couplings, out to 9.1 Å, which take in those of longer bonds. The fit has no separate term for one bond within that reach, at 9.08 Å, so its coupling is either missing or taken in by others. The fit misses the energies by 0.00 meV per spin, where those energies span 0.81 meV per spin. One of the orders lies 0.08 meV per spin below the calculated order.", "All of one atom's couplings add up to: Fe +0.28 meV. In such a sum each counts as positive where it favours this order. In the model, parallel spins lie 0.74 meV per spin above this order, with the structure held.", "Cooled in UppASD, the model ends in a spiral or canted state, 0.27 meV per spin below this order. That gain is 66.0% of the cooled state's energy. In that state the Fe–Fe pairs at 6.60 Å that are parallel in this order have a mean cosine of −0.33, and the Fe–Fe pairs at 9.06 Å that are opposed in this order have a mean cosine of −0.72.", "In a classical Monte Carlo (UppASD) the cooled state orders at 2.2 K, against 3.1 K in mean field. Since that state isn't the collinear order that was calculated, neither of its temperatures is given as a value. The order's stiffness depends on distant couplings, which stand in for all longer ones, so the Monte Carlo's figure is rough.", "The remaining notes are on the crystal's structure and ground state.", "The crystal's relaxation began in space group P-31c with 16 atoms in the primitive cell, and didn't keep that symmetry."]}, "run_times": {"this_property": ["r²SCAN+U+rVV10 single point, 15 runs (spin-polarised): from 7 s (16 atoms, 24 k-points) to 76 s (32 atoms, 12 k-points) on 16 vCPUs, summing to 8.1 min.", "UppASD, classical Heisenberg Monte Carlo temperature scan with the model's ground state (2 spins and 14 couplings per cell, supercells of some thousands of spins): 47 s on 16 vCPUs (AMD EPYC).", "Together these used 2.4 vCPU-hours."]}}